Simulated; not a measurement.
{"step": "MoF5* + Al* → MoF4* + AlF*", "face": "Mo(110)", "about": "Part of a network of reactions for the thermal atomic layer deposition of Mo on itself. The slab was cut from the crystal at rev-vdW-DF2's lattice (a = 3.149 Å), and is 6.7 Å thick, with its lowest 50% of atoms held. In rev-vdW-DF2's tests of this slab with Cl, CO and an adatom, a finer k-mesh than the energies' moved an energy of adsorption by up to 0.03 eV (1.5%), a wider cell (where the site was the same) by 0.02 eV (0.8%), and more held layers by 0.02 eV (0.9%), where the percentages are of those energies' mean size. ", "method": "Plane-wave PAW DFT in our DFT code. rev-vdW-DF2 made the structures and vibrations, from starts that learned potentials proposed, and r²SCAN+rVV10, optB88-vdW and RPBE are single points on those structures. optB88-vdW is close kin to rev-vdW-DF2, so their agreement shows little, and RPBE has no dispersion, so it binds large fragments too weakly. A star marks what is adsorbed. Each fragment is alone in its cell on a clean face, where a film that grows is crowded and rough. Energies are electronic, with no zero-point energy unless they say so. The slab is Mo64, with its lowest 32 atoms held, in a cell of 1.12 nm² by 25 Å, with a dipole correction. Its k-mesh is 2×2 shifted for structures and 3×3 for energies, which are extrapolated from a Gaussian smearing of 0.2 eV. Each energy had a search for lower electronic states. rev-vdW-DF2's also tested for a magnet, and the other methods have spin only where it found one. Wavenumbers are with the slab held still, so by the reduced mass the stretch of a bond to one of its atoms is too low, by up to about half where that atom is much the lighter. Reactants and products are each at their lowest found, and apart, from runs that aren't among those timed here. For a metal complex that any cycle doses, a whole silane, H2, O2, O3 and N2O, that is only among the forms in which it lands from the gas. Atoms count as bonded within 1.22 times the sum of their covalent radii plus 0.1 Å, and hollows of different stacking aren't told apart.", "search": "The learned potential PET-MAD began 36 scans and 80 guesses with the bonds half made, and refined the lowest, which it also tried at 24 other places. Another learned potential climbed from 32 copies of the lowest tops. DFT tried 3 of the lowest paths, and a lower one may exist. Moves between sites and conformers are taken to be faster than the step. One calculator jumped between all these structures, which is the likely cause of any warning on its trajectory's energy.", "known_errors": ["Against 15 barriers of small molecules on Ru, Rh, Ir and NiAl, derived from measurements (three are those of functionals that match molecular beams, one of them RPBE), the mean absolute error was 0.41 eV (46% of the mean size) in rev-vdW-DF2, 0.50 (55%) in r²SCAN+rVV10, 0.35 (39%) in optB88-vdW and 0.16 (18%) in RPBE. On average rev-vdW-DF2 put the 7 from the gas 0.56 eV (77%) too low, the 5 splittings on the surface 0.29 eV (31%) too low and the 3 recombinations 0.28 eV (22%) too high. In rev-vdW-DF2, 29 differences between them of over 0.2 eV (0.87 on average) were 58% off, and 86% had the right sign. So rev-vdW-DF2 missed our pass mark (0.2 eV and 25%, with differences under 50% off and 85% right in sign). RPBE met it. Trends between faces are barely tested. No measured case had a halogen, a precursor or a large ligand, or was on Mo or a silicide.", "In all 26 whole reactions that were checked against tabulated enthalpies (of metal halides, carbonyls and RuO₄), all four methods put the way from the gaseous precursor to the film too far uphill, by a mean 1.6 to 1.9 eV a molecule (47% to 57% of the mean size). Their spread doesn't show this error, and how it's shared among the steps is unknown.", "A random 162 steps were searched again on PET-MAD alone, about three times as hard and from another seed. In rev-vdW-DF2 its top was over 0.1 eV lower (about 14% of a typical barrier) in 24, and that much higher in 11. Only 10 of the lower ones were converged saddles that lead to the products, and those were at most 0.5 eV lower.", "As a test of the program alone, VASP made r²SCAN+rVV10 single points on the same structures for 1099 steps of smaller fragments without spin. Its barriers differed from our DFT code's by a mean 0.004 eV (0.6% of their mean size), and by at most 0.03."], "outcome": "On the lowest proposed path DFT couldn't converge this step's saddle, so the barrier is only an estimate, which may be too high or too low. The top is no stationary point: DFT relaxed it with its reacting coordinates held where PET-MAD's path was highest, and with springs on any other bond within the adsorbate that was about to part. ", "reaction_energy_eV": {"rev-vdW-DF2": -1.3, "r²SCAN+rVV10": -1.22, "optB88-vdW": -1.3, "RPBE": -1.39, "range": "0.17 eV, 13% of their mean size (0.08 eV without RPBE)", "signs": "agree"}, "in_rev-vdW-DF2": {"apart": {"MoF5*": "Mo to 4 Mo; F to 1 Mo (×4)", "Al*": "Al to 4 Mo", "AlF*": "Al to 4 Mo", "MoF4*": "Mo to 4 Mo; F to 1 Mo (×4)"}, "at_the_top": {"bonds_to_the_slab_Å": {"Mo1–Mo(s)": [2.51, 2.83, 3.0, 3.03], "F2–Mo(s)": [2.15], "F3–Mo(s)": [2.18, 2.27], "F4–Mo(s)": [2.1], "F6–Mo(s)": [2.18], "Al7–Mo(s)": [2.52, 2.71, 2.81, 3.23]}, "own_bonds_Å": {"Mo1–F2": 1.99, "Mo1–F3": 2.35, "Mo1–F4": 2.09, "Mo1–F5": 1.9, "Mo1–F6": 2.01}, "bader_charge_e": -1.18, "bader_charges_e": {"Mo1": 1.63, "F2": -0.66, "F3": -0.72, "F4": -0.68, "F5": -0.59, "F6": -0.67, "Al7": 0.51}, "work_function_eV": {"clean": 4.84, "with_it": 5.23}, "d_band_centre_of_the_bonded_atoms_when_clean_eV": -0.21, "largest_move_of_a_slab_atom_Å": 0.16, "wavenumbers_cm-1": "41i 70 91 93 105 130 170 173 192 210 227 236 265 280 302 326 350 418 451 477 600", "structure_Å": "Mo1 0.00 0.00 2.14; F2 -1.17 -1.60 2.20; F3 2.00 1.19 1.82; F4 -1.86 0.95 2.25; F5 0.25 1.01 3.73; F6 1.49 -1.34 2.26; Al7 4.71 2.41 2.04; Mo(s) 1.62 -1.52 0.08; Mo(s) 0.72 1.18 0.05; Mo(s) -1.15 -1.52 0.05; Mo(s) -1.96 1.08 0.16; Mo(s) 3.45 1.05 0.07; Mo(s) 2.59 3.72 -0.02; Mo(s) 5.32 3.73 -0.03; Mo(s) 6.16 1.07 0.04"}}, "run_times": ["a search for a fragment's poses with the learned potential PET-MAD (70 atoms): 391 s on 16 vCPUs (AMD EPYC).", "a search for a step's saddles with the learned potential PET-MAD (71 atoms): 2,389 s on 16 vCPUs (Intel Xeon).", "rev-vdW-DF2 search for a saddle and its ends in our DFT code, with the learned potential PET-MAD choosing the steps, 2 runs (71 atoms): 923 to 4,086 s each on 16 vCPUs (AMD EPYC, Intel Xeon).", "rev-vdW-DF2 relaxation of a slab in our DFT code (64 atoms): 29 s on 16 vCPUs (AMD EPYC).", "rev-vdW-DF2 single point on a slab in our DFT code, with a search for lower electronic states, 3 runs (64 to 71 atoms): 20 to 307 s each on 16 vCPUs (AMD EPYC).", "r²SCAN+rVV10 single point on a slab in our DFT code, with a search for lower electronic states, 2 runs (64 to 71 atoms): 166 to 175 s each on 16 vCPUs (AMD EPYC).", "optB88-vdW single point on a slab in our DFT code, with a search for lower electronic states, 2 runs (64 to 71 atoms): 41 to 57 s each on 16 vCPUs (AMD EPYC).", "RPBE single point on a slab in our DFT code, with a search for lower electronic states, 2 runs (64 to 71 atoms): 43 to 45 s each on 16 vCPUs (AMD EPYC).", "searches for saddles and their ends with a learned potential, and not DFT (71 atoms): 17 s on one shared H100.", "rev-vdW-DF2 force constants of an adsorbate by finite differences in our DFT code, 2 runs (71 atoms): 288 to 373 s each on 16 vCPUs (AMD EPYC)."]}